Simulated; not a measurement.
{"formula": "Sr3Mn2ZrO9", "space_group": "P-3m1", "property": "Bader charges", "method": {"name": "r²SCAN+U (U = 1.7 eV on Mn), with Bader's analysis of the density", "program": "our DFT code", "known_error": "In our tests on over 100 crystals, our DFT code's and VASP's mean charges of an element differed by 0.01 e in the median, and by about 0.3 e at most, in perchlorates, where our DFT code's match a calculation with all the electrons."}, "notes": ["A Bader charge is not an oxidation state: in a salt it's usually smaller, and in an alloy it also counts how the atoms share the space.", "Our own script averages the atoms' charges, and gives any maximum of the density on a bond between two like atoms of a non-metal or metalloid to those atoms.", "The remaining notes are on the crystal's structure and ground state.", "In our tests on oxides, the gap in r²SCAN with a U missed measured ones by 0.5 eV on average, and was about as often too wide as too narrow.", "r²SCAN+U can choose the wrong magnetic order, or give one to a crystal that really has none."], "structure": {"cell": {"a": 5.514, "c": 6.796}, "sites": [["Sr", "1a", 0, 0, 0], ["Sr", "2d", "1/3", "2/3", 0.3158], ["Mn", "2d", "1/3", "2/3", 0.8392], ["Zr", "1b", 0, 0, 0.5], ["O", "3e", 0.5, 0, 0], ["O", "6i", 0.1741, 0.8259, 0.6781]], "relaxed_in": "r²SCAN+U (U = 1.7 eV on Mn)", "starting_structure": "a calculated one from the Alexandria database"}, "values": {"mean_charges_e": {"Sr": 1.63, "Mn": 2.03, "Zr": 2.6, "O": -1.28}, "mean_basin_volumes_Å3": {"Sr": 15.5, "Mn": 6.5, "Zr": 9.5, "O": 12.2}}, "ground_state": {"method": "r²SCAN+U", "program": "our DFT code", "energy_above_hull_meV_per_atom": 13, "magnetic_order": "antiferromagnetic"}, "run_times": {"this_property": ["Our DFT code, r²SCAN+U single point with Bader charges (15 atoms, 288 k-points, spin-polarised): 26 s on 16 vCPUs (AMD EPYC)."]}}